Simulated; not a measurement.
{"formula": "Cu2Zn7", "space_group": "P-31m", "property": "plasma frequency and Fermi velocity", "method": {"name": "r²SCAN", "program": "The DFT code and BoltzTraP2 26.3.1", "known_error": "In our tests on 28 metals, its plasma frequencies missed the measured ones by 13% in the median and were mostly too high, most of all in the magnets Fe and FeSn, at 1.7 and 2.6 times the measured."}, "notes": ["BoltzTraP2 interpolated the bands from 3456 irreducible k-points. The sums over the Fermi surface are at 300 K, without spin–orbit coupling. The plasma frequency is Drude's, unscreened. All electrons are taken to have one mean free path λ, which isn't calculated. Correlations that make electrons heavier are left out."], "structure": {"cell": {"a": 4.626, "c": 6.446}, "sites": [["Cu", "2c", "1/3", "2/3", 0], ["Zn", "1a", 0, 0, 0], ["Zn", "6k", 0.3367, 0, 0.3276]], "relaxed_in": "r²SCAN", "starting_structure": "a calculated one from the Alexandria database"}, "values": {"plasma_frequency_eV": 8.56, "rms_fermi_velocity_1e5_m_per_s": 12.1, "resistivity_times_mean_free_path_1e-16_ohm_m2": 9.04, "lowest_plasma_frequency_eV": 8.55, "highest_plasma_frequency_eV": 8.57, "resistivity_times_mean_free_path_along_best_axis_1e-16_ohm_m2": 8.89, "resistivity_times_mean_free_path_along_worst_axis_1e-16_ohm_m2": 9.38}, "ground_state": {"method": "r²SCAN", "program": "dft", "energy_above_hull_meV_per_atom": 59, "magnetic_order": "none"}, "notes_on_the_results": {"notes": ["The plasma frequency is 8.55 eV in the ab plane and 8.57 along c, with a root mean square of 8.56. On their own k-mesh, these sums have 0.25 states per eV and atom at the Fermi level.", "The resistivity times λ is 8.89 × 10⁻¹⁶ Ω m² in the ab plane and 9.38 along c, with a harmonic mean of 9.04."]}, "run_times": {"this_property": ["r²SCAN single point with band energies (9 atoms, 384 k-points, bands at 80 k-points): 17 s on 4 vCPUs (AMD EPYC).", "r²SCAN single point with band energies, 9 runs (9 atoms, 384 k-points): from 7 s (bands at 208 k-points) to 30 s (bands at 1,728 k-points) on 16 vCPUs (AMD EPYC), summing to 2.7 min.", "BoltzTraP2, band interpolation and Boltzmann transport, 4 runs (9 atoms, 7 bands): from 10 s (550 irreducible k-points) to 21 s (1,465 irreducible k-points) on 4 vCPUs (AMD EPYC), summing to 55 s.", "BoltzTraP2, band interpolation and Boltzmann transport (9 atoms, 7 bands, 3,456 irreducible k-points): 79 s on 32 vCPUs (AMD EPYC).", "Together these used 90 vCPU-minutes."]}}